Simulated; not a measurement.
{"formula": "Y4FeBi", "space_group": "C2/c", "property": "electric field gradients and quadrupole couplings", "method": {"name": "r²SCAN", "program": "dft", "known_error": "In our tests on 74 crystals, none a known magnet or with a U, 83 quadrupole couplings lay typically 10% from the measured ones, but small ones can be far off, and in four salts with nearly degenerate d orbitals Fe's Mössbauer splittings were mostly 1.6 to 3 times too large."}, "notes": ["The gradients are for atoms at rest. Vzz is the tensor's principal value of largest size. A coupling is the size of eQVzz/h, for the isotope's tabulated quadrupole moment Q (Stone, IAEA, INDC(NDS)-0833, 2021, and for Bi arXiv:2503.19488). A site's number counts its element's sites in the structure's order. The gradients are calculated with harder PAW data than usual, which can change the gradients at elements other than Bi by about a tenth.", "Spin–orbit coupling is left out, which can move the gradients at and beside Bi. In our tests it moved some heavy elements' by next to nothing, and Bi's in Bi₂Se₃ by over half.", "The gradients are those of the magnetic state, whose order, uneven filling of the orbitals or slight distortion can give a site a gradient or an asymmetry that the structure's symmetry forbids. Where it makes a site's atoms differ, the largest is given. An NQR line leaves out the hyperfine field of that order, which would split it.", "The remaining notes are on the crystal's structure and ground state.", "r²SCAN puts the magnetic metals Cr, Fe and Co too low in energy beside many of their compounds, so one that has been made can seem unstable, most of all where that element is among its competing phases.", "r²SCAN can give a metal moments that are too large, or that the real one lacks, and can choose the wrong order."], "caution": "Some of these results are doubtful; see the notes after them.", "values": {"sites": {"Y1": {"Vzz_1e21_V_per_m2": 4.1, "asymmetry": 0.82}, "Y2": {"Vzz_1e21_V_per_m2": -2.33, "asymmetry": 0.26}, "Fe": {"Vzz_1e21_V_per_m2": 1.64, "asymmetry": 0.11}, "Bi": {"Vzz_1e21_V_per_m2": 27.4, "asymmetry": 0.24, "Vzz_axis": "at 77° to its shortest bond (to Y)", "isotope": "209Bi", "quadrupole_coupling_size_MHz": 280, "highest_NQR_line_MHz": 46.4}}}, "structure": {"cell": {"a": 8.998, "b": 13.543, "c": 6.126, "beta": 114.5}, "sites": [["Y", "8f", 0.1092, 0.1722, 0.0697], ["Y", "8f", 0.222, 0.4276, 0.341], ["Fe", "4e", 0, 0.9995, 0.25], ["Bi", "4e", 0, 0.6254, 0.25]], "relaxed_in": "r²SCAN", "starting_structure": "a calculated one from the Alexandria database"}, "ground_state": {"method": "r²SCAN", "program": "dft", "energy_above_hull_meV_per_atom": 91, "magnetic_order": "antiferromagnetic"}, "notes_on_the_results": {"notes": ["By Löwdin's projections, Bi's p orbital along the axis of Vzz holds 1.27 electrons, and the two across it 1.32 each on average. These counts move charge from anions to cations, so they compare only between sites with like neighbours, and to about 0.03 electron. In our tests an imbalance of under 0.2 electron followed the gradient poorly.", "At Y1, Y2 and Fe, a coarser mesh of k-points may change the gradient by up to a quarter, or by 0.04 × 10²¹ V/m² where it is small.", "Where the asymmetry is near 1, Vzz's sign and axis say little."]}, "run_times": {"this_property": ["r²SCAN single point with electric field gradients (24 atoms, 288 k-points, spin-polarised, 800 eV cutoff): 23 min on 32 vCPUs (AMD EPYC).", "r²SCAN single point with electric field gradients (24 atoms, 144 k-points, spin-polarised, 800 eV cutoff): 24 min on 16 vCPUs (AMD EPYC).", "r²SCAN single point (24 atoms, 144 k-points, spin-polarised): 5.3 min on 16 vCPUs (AMD EPYC).", "Together these used 20 vCPU-hours."]}}